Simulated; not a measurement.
{"formula": "MgNi3B", "space_group": "Pm-3m", "property": "electric field gradients and quadrupole couplings", "method": {"name": "r²SCAN", "program": "our DFT code", "known_error": "In our tests on 74 crystals, none a known magnet or with a U, 83 quadrupole couplings lay typically 10% from the measured ones, but small ones can be far off, and in four salts with nearly degenerate d orbitals Fe's Mössbauer splittings were mostly 1.6 to 3 times too large."}, "notes": ["The gradients are for atoms at rest. Vzz is the tensor's principal value of largest size. A coupling is the size of eQVzz/h, for the isotope's tabulated quadrupole moment Q (Stone, IAEA, INDC(NDS)-0833, 2021).", "The gradient at Ni is less sure than the known error says. In our repeats of gradients over 0.3 × 10²¹ V/m² that passed our other checks, our DFT code's and VASP's sizes differed by over a quarter at 17 of 48 sites of Ni and 12 of 44 of Ir, against 4% of all others.", "The gradients are those of the magnetic state, whose order, uneven filling of the orbitals or slight distortion can give a site a gradient or an asymmetry that the structure's symmetry forbids. Where it makes a site's atoms differ, the largest is given. An NQR line leaves out the hyperfine field of that order, which would split it."], "caution": "The crystal's structure or ground state is in some doubt; see the notes after the results.", "structure": {"cell": {"a": 3.827}, "sites": [["Mg", "1a", 0, 0, 0], ["Ni", "3c", 0, 0.5, 0.5], ["B", "1b", 0.5, 0.5, 0.5]], "relaxed_in": "r²SCAN", "starting_structure": "a calculated one from the Open Quantum Materials Database"}, "values": {"sites": {"Mg": {"Vzz_1e21_V_per_m2": 0.0}, "Ni": {"Vzz_1e21_V_per_m2": 1.79, "asymmetry": 0.0, "Vzz_axis": "along ⟨100⟩ (towards a neighbouring B)", "isotope": "61Ni", "quadrupole_coupling_size_MHz": 7.02, "highest_NQR_line_MHz": 3.51}, "B": {"Vzz_1e21_V_per_m2": 0.0}}}, "ground_state": {"method": "r²SCAN", "program": "our DFT code", "energy_above_hull_meV_per_atom": 74, "magnetic_order": "ferromagnetic", "kind_of_order_is_decided_in_this_method": false}, "notes_on_the_results": {"notes": ["Among the atoms of Ni, Vzz lies along 3 different directions.", "By Löwdin's projections, Ni's d orbitals hold 8.91 electrons, and dxy + dx²−y² − (dxz + dyz)/2 − dz² is +0.34, with z along the axis of Vzz. These counts move charge from anions to cations, so they compare only between sites with like neighbours, and to about 0.03 electron. A positive imbalance makes Vzz more positive, but uneven p orbitals, which aren't counted, often outweigh it.", "The remaining notes are on the crystal's structure and ground state.", "The crystal's relaxation began in space group R3m with 5 atoms in the primitive cell, and ended within 0.03 Å of the higher symmetry of space group Pm-3m.", "The magnetic order is undecided, since the lowest states are too close to rank with confidence. DFT often gives a metal weak moments that the real one lacks, so this one's may not be real."]}, "run_times": {"this_property": ["Our DFT code, r²SCAN single point with electric field gradients, 2 runs (5 atoms, spin-polarised): 56 s (3,456 k-points) and 2.5 min (6,750 k-points) on 16 vCPUs (Intel Xeon).", "Our DFT code, r²SCAN single point (5 atoms, 1,458 k-points, spin-polarised): 2.1 min on 4 vCPUs (Intel Xeon).", "Together these used 63 vCPU-minutes."]}}